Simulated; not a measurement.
{"formula": "CaGdNi2P2", "space_group": "P6_3/mmc", "property": "Bader charges", "method": {"name": "r²SCAN, with Bader's analysis of the density", "program": "our DFT code", "known_error": "In our tests on over 100 crystals, our DFT code's and VASP's mean charges of an element differed by 0.01 e in the median, and by about 0.3 e at most, in perchlorates, where our DFT code's match a calculation with all the electrons."}, "notes": ["A Bader charge is not an oxidation state: in a salt it's usually smaller, and in an alloy it also counts how the atoms share the space.", "Our own script averages the atoms' charges, and gives any maximum of the density on a bond between two like atoms of a non-metal or metalloid to those atoms.", "Electrons between the atoms, as in an electride, count as an atom's unless the density has a maximum there.", "The remaining notes are on the crystal's structure and ground state.", "r²SCAN can choose the wrong magnetic order in a metal."], "caution": "The crystal's structure or ground state is in some doubt; see the notes after the results.", "values": {"mean_charges_e": {"Ca": 1.42, "Gd": 1.66, "Ni": -0.35, "P": -1.19}, "mean_basin_volumes_Å3": {"Ca": 13.2, "Gd": 16.4, "Ni": 15.6, "P": 22.1}}, "structure": {"cell": {"a": 3.869, "c": 16.201}, "sites": [["Ca", "2a", 0, 0, 0], ["Gd", "2b", 0, 0, 0.25], ["Ni", "4f", "1/3", "2/3", 0.1299], ["P", "4f", "1/3", "2/3", 0.6264]], "relaxed_in": "r²SCAN", "starting_structure": "a calculated one, made by putting other elements into a structure from the Materials Project or the Crystallography Open Database and relaxing it with the learned potential PET-OMat"}, "ground_state": {"method": "r²SCAN", "program": "our DFT code", "energy_above_hull_meV_per_atom": 0, "magnetic_order": "ferromagnetic", "kind_of_order_is_decided_in_this_method": false}, "notes_on_the_results": {"notes": ["The remaining notes are on the crystal's structure and ground state.", "The magnetic order is undecided, since the lowest states are too close to rank with confidence."]}, "run_times": {"this_property": ["Our DFT code, r²SCAN single point with Bader charges (12 atoms, 507 k-points, spin-polarised): 15 s on 16 vCPUs (AMD EPYC)."]}}